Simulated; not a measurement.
{"formula": "BaNi3As2", "space_group": "C2/m", "property": "relaxed structure and formation energy", "method": {"name": "r²SCAN", "program": "dft", "known_error": "On compounds other than oxides and halides in our tests, it missed measured formation enthalpies by 0.06 eV per atom and volumes by 1.6% on average. Its competing phases and elements may have used any of our builds. Put on one zero, their energies agreed within 0.13 meV per atom in nine of ten, but about one magnetic run in fifty ended in another state."}, "notes": ["A learned potential took the relaxation's first steps, and DFT finished it. No distortion of lower symmetry was looked for, except any that an order of spins or orbitals brings, so the crystal may be unstable against one.", "The hull is built from a list of measured and predicted phases of these elements, in the same method. Most of those were relaxed by a learned potential and then loosely by DFT, which in a few left the potential's cell as it was.", "In our tests the cohesive energies of 22 transition metals missed by 0.4 eV per atom on average, and a compound carries its elements' errors in proportion.", "The states at the Fermi level are averaged over about 0.1 eV.", "A label such as Ni1 counts that element's sites, in the structure's order.", "The formation energy is relative to bcc Ba, ferromagnetic fcc Ni and black As (not its usual form).", "Our list of phases has no other structure of this formula, so none was compared."], "structure": {"cell": {"a": 15.201, "b": 3.904, "c": 7.89, "beta": 112.95}, "sites": [["Ba", "4i", 0.1425, 0, 0.0573], ["Ni", "4i", 0.0459, 0, 0.4042], ["Ni", "4i", 0.3111, 0, 0.5443], ["Ni", "4i", 0.4132, 0, 0.3677], ["As", "4i", 0.1889, 0, 0.6574], ["As", "4i", 0.4715, 0, 0.7561]], "relaxed_in": "r²SCAN", "before_relaxation": {"source": "a calculated one from the Alexandria database", "space_group": "C2/m", "cell": {"a": 15.283, "b": 3.939, "c": 7.93, "beta": 112.9}, "sites": [["Ba", "4i", 0.1447, 0, 0.0592], ["Ni", "4i", 0.0457, 0, 0.3995], ["Ni", "4i", 0.312, 0, 0.5457], ["Ni", "4i", 0.4138, 0, 0.3646], ["As", "4i", 0.1878, 0, 0.6574], ["As", "4i", 0.4724, 0, 0.7641]]}}, "values": {"formation_energy_eV_per_atom": -0.584, "energy_above_hull_meV_per_atom": 53, "cohesive_energy_eV_per_atom": 4.21, "band_gap_eV": 0.0, "states_at_fermi_level_per_eV_per_atom": 0.79, "unenhanced_sommerfeld_coefficient_mJ_per_K2_per_mol_of_atoms": 1.87, "density_g_per_cm3": 7.14, "volume_Å3_per_atom": 17.97, "magnetic_order": "none", "dimensions_of_bonding": 3, "is_polar": false, "nearest_neighbours_Å": {"Ni–As": 2.28, "Ba–As": 3.31}, "neighbours": {"Ba": "7 As (4 at 3.31, 2 at 3.38 and 1 at 3.49 Å)", "Ni1": "3 As (2 at 2.28 and 1 at 2.31 Å) and 7 Ni at 2.42 to 2.83 Å", "Ni2": "4 As (1 at 2.35, 1 at 2.36 and 2 at 2.52 Å) and 5 Ni (1 at 2.46, 2 at 2.59 and 2 at 2.83 Å) [NiAs₄ tetrahedron, angles 101 to 119°]", "Ni3": "3 As (1 at 2.32 and 2 at 2.45 Å) and 6 Ni at 2.46 to 2.74 Å [1 more As at 2.84 Å]", "As1": "6 Ni at 2.31 to 2.52 Å and 3 Ba (2 at 3.31 and 1 at 3.49 Å)", "As2": "4 Ni (2 at 2.28, 1 at 2.32 and 1 at 2.36 Å) and 4 Ba (2 at 3.31 and 2 at 3.38 Å) [AsNi₄Ba₄ square antiprism]"}, "shortest_distances_of_other_pairs_Å": {"Ba–Ni": 3.53, "Ba–Ba": 3.9}, "lowest_mixture_of_other_formulas": [{"formula": "BaNi9As5", "space_group": "P6_3/mmc", "share_of_atoms": 0.714, "formation_energy_eV_per_atom": -0.484, "structure_is_from": "the Materials Project"}, {"formula": "Ba5As4", "space_group": "Cmce", "share_of_atoms": 0.214, "formation_energy_eV_per_atom": -1.357, "structure_is_by_analogy": true}, {"formula": "Ni", "share_of_atoms": 0.071}], "energy_above_that_mixture_meV_per_atom": 53}, "notes_on_the_results": {"notes": ["Through its 7 As, Ba shares faces with 3 Ba, edges with 4 Ba and 8 Ni, and corners with 18 Ni. Through its 3 As, Ni1 shares edges with 2 Ba and 2 Ni, and corners with 7 Ba and 7 Ni (Ni–As–Ni 65 to 117°). Through its 4 As, Ni2 shares edges with 3 Ba and 5 Ni, and corners with 7 Ba and 8 Ni (Ni–As–Ni 102 to 136°). Through its 3 As, Ni3 shares edges with 3 Ba and 1 Ni, and corners with 4 Ba and 11 Ni (Ni–As–Ni 65 to 136°).", "The relaxed crystal is itself among the listed phases, one from Alexandria.", "No lower state came from starting with parallel or opposed spins."]}, "run_times": {"relaxation_and_ground_state": ["The learned potential PET-OMat, first guess at the structure, which DFT may not use (12 atoms): 10 s on 4 vCPUs (AMD EPYC).", "r²SCAN single point, 2 runs (12 atoms): 19 s (48 k-points, spin-polarised) and 20 s (160 k-points, light settings) on 4 vCPUs (AMD EPYC).", "r²SCAN single point, 10 runs (12 atoms): from 14 s to 24 s (both of those: 160 k-points, spin-polarised, light settings) on 16 vCPUs, summing to 3.0 min.", "r²SCAN relaxation (12 atoms, 200 k-points, 6 steps): 17 s on 16 vCPUs (AMD EPYC).", "r²SCAN single point with band energies (12 atoms, 200 k-points, bands at 296 k-points): 26 s on 16 vCPUs (AMD EPYC).", "Together these used 63 vCPU-minutes."]}}